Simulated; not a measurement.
{"formula": "Mg2Hf4CN", "space_group": "P-3m1", "property": "Bader charges", "method": {"name": "r²SCAN, with Bader's analysis of the density", "program": "our DFT code", "known_error": "In our tests on over 100 crystals, our DFT code's and VASP's mean charges of an element differed by 0.01 e in the median, and by about 0.3 e at most, in perchlorates, where our DFT code's match a calculation with all the electrons."}, "notes": ["Sites are numbered by element in the order of the structure's list, and are given only where an element's atoms differ by 0.05 e or more.", "A Bader charge is not an oxidation state: in a salt it's usually smaller, and in an alloy it also counts how the atoms share the space.", "Our own script averages the atoms' charges, and gives any maximum of the density on a bond between two like atoms of a non-metal or metalloid to those atoms.", "Electrons between the atoms, as in an electride, count as an atom's unless the density has a maximum there.", "The values leave out spin–orbit coupling."], "values": {"mean_charges_e": {"Mg": 1.22, "Hf": 0.49, "C": -2.32, "N": -2.05}, "charges_of_unlike_sites_e": {"Hf1": 0.36, "Hf2": 0.61}, "mean_basin_volumes_Å3": {"Mg": 9.9, "Hf": 24.0, "C": 14.1, "N": 12.1}}, "structure": {"cell": {"a": 3.262, "c": 15.404}, "sites": [["Mg", "2d", "1/3", "2/3", 0.2526], ["Hf", "2d", "1/3", "2/3", 0.5784], ["Hf", "2d", "1/3", "2/3", 0.9198], ["C", "1a", 0, 0, 0], ["N", "1b", 0, 0, 0.5]], "relaxed_in": "r²SCAN", "starting_structure": "a calculated one from the Open Quantum Materials Database"}, "ground_state": {"method": "r²SCAN", "program": "our DFT code", "energy_above_hull_meV_per_atom": 75, "magnetic_order": "none"}, "run_times": {"this_property": ["Our DFT code, r²SCAN single point with Bader charges (8 atoms, 900 k-points): 22 s on 4 vCPUs (AMD EPYC)."]}}